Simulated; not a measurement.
{"step": "Zr(CH3)I3* + H* → ZrI3* + CH4*", "face": "D0₂₃-ZrAl₃(110)", "about": "Part of a network of reactions for the thermal atomic layer deposition of ZrAl3 on itself. The slab was cut from the crystal at rev-vdW-DF2's lattice (a = 4.007, c = 17.296 Å), and is 8.6 Å thick, with its lowest 57% of atoms held and Al outermost. In rev-vdW-DF2 it had the lowest surface energy of 26 endings of 5 low-index faces that aren't polar, each in its smallest cell, at chemical potentials midway between those of the film's equilibria with its two neighbouring solids. In rev-vdW-DF2's tests of this slab with Cl, CO and an adatom, a finer k-mesh than the energies' moved an energy of adsorption by up to 0.03 eV (1.9%), a wider cell (where the site was the same) by 0.01 eV (0.7%), and more held layers by 0.05 eV (3.6%), where the percentages are of those energies' mean size. The film is taken to be this form of the crystal, though it may grow in another, or be amorphous.", "method": "Plane-wave PAW DFT in our DFT code. rev-vdW-DF2 made the structures and vibrations, from starts that learned potentials proposed, and r²SCAN+rVV10, optB88-vdW and RPBE are single points on those structures. optB88-vdW is close kin to rev-vdW-DF2, so their agreement shows little, and RPBE has no dispersion, so it binds large fragments too weakly. A star marks what is adsorbed. Each fragment is alone in its cell on a clean face, where a film that grows is crowded and rough. Energies are electronic, with no zero-point energy unless they say so. The slab is Al66Zr18, with its lowest 48 atoms held, in a cell of 1.47 nm² by 27.5 Å, with a dipole correction. Its k-mesh is 2×2 shifted for structures and 3×3 shifted for energies, which are extrapolated from a Gaussian smearing of 0.2 eV. Each energy had a search for lower electronic states. rev-vdW-DF2's also tested for a magnet, and the other methods have spin only where it found one. Wavenumbers are with the slab held still, so by the reduced mass the stretch of a bond to one of its atoms is too low, by up to about half where that atom is much the lighter. Reactants and products are each at their lowest found, and apart, from runs that aren't among those timed here. Atoms count as bonded within 1.22 times the sum of their covalent radii plus 0.1 Å, and hollows of different stacking aren't told apart.", "search": "The learned potential PET-MAD began 18 scans and 40 guesses with the bonds half made, and refined the lowest, which it also tried at 24 other places. Another learned potential climbed from 32 copies of the lowest tops. DFT tried 4 of the lowest paths, and a lower one may exist. Moves between sites and conformers are taken to be faster than the step. One calculator jumped between all these structures, which is the likely cause of any warning on its trajectory's energy.", "known_errors": ["Against 15 barriers of small molecules on Ru, Rh, Ir and NiAl, derived from measurements (three are those of functionals that match molecular beams, one of them RPBE), the mean absolute error was 0.41 eV (46% of the mean size) in rev-vdW-DF2, 0.50 (55%) in r²SCAN+rVV10, 0.35 (39%) in optB88-vdW and 0.16 (18%) in RPBE. On average rev-vdW-DF2 put the 7 from the gas 0.56 eV (77%) too low, the 5 splittings on the surface 0.29 eV (31%) too low and the 3 recombinations 0.28 eV (22%) too high. In rev-vdW-DF2, 29 differences between them of over 0.2 eV (0.87 on average) were 58% off, and 86% had the right sign. So rev-vdW-DF2 missed our pass mark (0.2 eV and 25%, with differences under 50% off and 85% right in sign). RPBE met it. Trends between faces are barely tested. No measured case had a halogen, a precursor or a large ligand, or was on Mo or a silicide.", "In all 26 whole reactions that were checked against tabulated enthalpies (of metal halides, carbonyls and RuO₄), all four methods put the way from the gaseous precursor to the film too far uphill, by a mean 1.6 to 1.9 eV a molecule (47% to 57% of the mean size). Their spread doesn't show this error, and how it's shared among the steps is unknown.", "A random 162 steps were searched again on PET-MAD alone, about three times as hard and from another seed. In rev-vdW-DF2 its top was over 0.1 eV lower (about 14% of a typical barrier) in 24, and that much higher in 11. Only 10 of the lower ones were converged saddles that lead to the products, and those were at most 0.5 eV lower.", "As a test of the program alone, VASP made r²SCAN+rVV10 single points on the same structures for 1099 steps of smaller fragments without spin. Its barriers differed from our DFT code's by a mean 0.004 eV (0.6% of their mean size), and by at most 0.03."], "outcome": "The top is a saddle that was converged on DFT's forces, with a negative curvature along its mode. DFT relaxations from its two sides gave the structures before and after it. Those could stop at 0.05 eV/Å, so either may be a shelf and no true minimum.", "top_above_the_reactants_eV": {"rev-vdW-DF2": 0.9, "r²SCAN+rVV10": 0.95, "optB88-vdW": 0.91, "RPBE": 0.78, "range": "0.17 eV, 19% of their mean size (0.05 eV without RPBE)"}, "reaction_energy_eV": {"rev-vdW-DF2": 0.19, "r²SCAN+rVV10": 0.28, "optB88-vdW": 0.16, "RPBE": -0.27, "range": "0.55 eV, 244% of their mean size (0.12 eV without RPBE)", "signs": "differ, but only by RPBE's"}, "rates": {"about": "By transition-state theory, at kT/h over the highest in free energy of the top and the two sides, with no tunnelling, diffusion or count of equivalent paths. Where two fragments meet, a constant is per site, and is to be multiplied by both coverages. The adsorbate's atoms vibrate harmonically on a rigid slab, with imaginary modes and those under 50 cm⁻¹ raised to that, which understates the entropy of what is loosely bound.", "°C": [200, 300, 400], "forward": {"rev-vdW-DF2_zero_point_change_to_the_top_eV": 0.01, "rev-vdW-DF2_prefactor_over_the_top_at_300_°C_per_s": "1.9e+13", "log10_rate_constant_per_s": {"rev-vdW-DF2": [3.6, 5.3, 6.5], "r²SCAN+rVV10": [3.1, 4.9, 6.2], "optB88-vdW": [3.4, 5.2, 6.4], "RPBE": [4.9, 6.4, 7.5], "range": [1.8, 1.5, 1.3], "range_without_RPBE": [0.5, 0.4, 0.3]}}, "backward": {"rev-vdW-DF2_zero_point_change_to_the_top_eV": -0.11, "rev-vdW-DF2_prefactor_over_the_top_at_300_°C_per_s": "3.7e+09", "log10_rate_constant_per_s": {"rev-vdW-DF2": [3.2, 4.2, 5.0], "r²SCAN+rVV10": [3.6, 4.6, 5.3], "optB88-vdW": [2.7, 3.9, 4.7], "RPBE": [-0.3, 1.3, 2.5], "range": [3.9, 3.3, 2.8], "range_without_RPBE": [0.9, 0.7, 0.6]}}}, "in_rev-vdW-DF2": {"apart": {"Zr(CH3)I3*": "Zr to 4 Al and 1 Zr; C to 1 Al; I to 1 Al (×3)", "H*": "H to 2 Al", "ZrI3*": "Zr to 5 Al; I to 1 Al (×3)", "CH4*": "no bond to the slab"}, "along_the_path": {"before": {"eV_against_the_top_on_the_structures_mesh": -0.51, "parting_Zr1–C2_Å": 2.27, "forming_C2–H9_Å": 2.36, "bonded": "Zr to 4 Al and 1 Zr; I to 1 Al (×2); I to 2 Al; H to 1 Al"}, "top": {"eV_against_the_top_on_the_structures_mesh": 0.0, "parting_Zr1–C2_Å": 2.45, "forming_C2–H9_Å": 1.47, "bonded": "Zr to 4 Al and 1 Zr; I to 1 Al (×2); I to 2 Al; H to 1 Al"}, "after": {"eV_against_the_top_on_the_structures_mesh": -0.69, "parting_Zr1–C2_Å": 4.97, "forming_C2–H9_Å": 1.1, "bonded": "Zr to 4 Al and 1 Zr; I to 1 Al (×3)"}}, "at_the_top": {"bonds_to_the_slab_Å": {"Zr1–Al(s)": [2.8, 3.15, 3.23, 3.49], "Zr1–Zr(s)": [3.17], "I6–Al(s)": [2.79], "I7–Al(s)": [2.74, 3.25], "I8–Al(s)": [2.74], "H9–Al(s)": [1.97]}, "own_bonds_Å": {"Zr1–C2": 2.45, "C2–H3": 1.11, "C2–H4": 1.1, "C2–H5": 1.1, "Zr1–I6": 2.93, "Zr1–I7": 3.05, "Zr1–I8": 3.05, "Zr1–H9": 1.93}, "bader_charge_e": -1.21, "bader_charges_e": {"Zr1": 1.39, "C2": -0.31, "H3": 0.0, "H4": 0.01, "H5": 0.03, "I6": -0.62, "I7": -0.64, "I8": -0.67, "H9": -0.4}, "work_function_eV": {"clean": 4.21, "with_it": 4.29}, "d_band_centre_of_the_bonded_atoms_when_clean_eV": 1.24, "largest_move_of_a_slab_atom_Å": 0.16, "wavenumbers_cm-1": "992i 21 28 37 59 61 70 82 94 98 113 129 153 164 199 231 363 500 766 942 1168 1374 1401 1609 2887 2993 3045", "structure_Å": "Zr1 0.00 0.00 1.63; C2 0.32 1.94 3.10; H3 0.40 1.24 3.95; H4 1.28 2.43 2.94; H5 -0.44 2.69 3.37; I6 -2.76 0.13 2.60; I7 2.91 -0.29 2.50; I8 -0.18 -2.84 2.74; H9 -0.29 1.91 1.75; Zr(s) -0.06 -0.64 -1.48; Al(s) 2.39 -1.18 -0.04; Al(s) 0.43 -3.09 0.08; Al(s) -2.67 -0.11 -0.18; Al(s) -0.69 2.03 -0.17; Al(s) 4.44 0.97 -0.07"}}, "run_times": ["a search for a fragment's poses with the learned potential PET-MAD (92 atoms): 565 s on 16 vCPUs (AMD EPYC).", "a search for a step's saddles with the learned potential PET-MAD (93 atoms): 2,183 s on 16 vCPUs (Intel Xeon).", "rev-vdW-DF2 search for a saddle and its ends in our DFT code, with the learned potential PET-MAD choosing the steps, 2 runs (93 atoms): 488 to 2,512 s each on 16 vCPUs (AMD EPYC, Intel Xeon).", "rev-vdW-DF2 relaxation of a slab in our DFT code (84 atoms): 34 s on 16 vCPUs (Intel Xeon).", "rev-vdW-DF2 single point on a slab in our DFT code, with a search for lower electronic states, 3 runs (84 to 93 atoms): 20 to 979 s each on 16 vCPUs (AMD EPYC, Intel Xeon).", "r²SCAN+rVV10 single point on a slab in our DFT code, with a search for lower electronic states, 2 runs (84 to 93 atoms): 112 to 188 s each on 16 vCPUs (AMD EPYC, Intel Xeon).", "optB88-vdW single point on a slab in our DFT code, with a search for lower electronic states, 2 runs (84 to 93 atoms): 52 to 71 s each on 16 vCPUs (AMD EPYC).", "RPBE single point on a slab in our DFT code, with a search for lower electronic states, 2 runs (84 to 93 atoms): 30 to 39 s each on 16 vCPUs (AMD EPYC).", "searches for saddles and their ends with a learned potential, and not DFT (93 atoms): 19 s on one shared H100.", "rev-vdW-DF2 force constants of an adsorbate by finite differences in our DFT code, 2 runs (93 atoms): 288 to 601 s each on 16 vCPUs (AMD EPYC, Intel Xeon)."]}